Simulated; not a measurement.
{"formula": "MnScAlS4", "space_group": "Imma", "property": "electric field gradients and quadrupole couplings", "method": {"name": "r²SCAN", "program": "dft", "known_error": "In our tests on 74 crystals, none a known magnet or with a U, 83 quadrupole couplings lay typically 10% from the measured ones, but small ones can be far off, and in four salts with nearly degenerate d orbitals Fe's Mössbauer splittings were mostly 1.6 to 3 times too large."}, "notes": ["The gradients are for atoms at rest. Vzz is the tensor's principal value of largest size. A coupling is the size of eQVzz/h, for the isotope's tabulated quadrupole moment Q (Stone, IAEA, INDC(NDS)-0833, 2021). A site's number counts its element's sites in the structure's order.", "The gradients are those of the magnetic state, whose order, uneven filling of the orbitals or slight distortion can give a site a gradient or an asymmetry that the structure's symmetry forbids. Where it makes a site's atoms differ, the largest is given. An NQR line leaves out the hyperfine field of that order, which would split it.", "The remaining notes are on the crystal's structure and ground state.", "r²SCAN can choose the wrong magnetic order, or give one to a crystal that really has none."], "caution": "The crystal's structure or ground state is in some doubt; see the notes after the results.", "values": {"sites": {"Mn": {"Vzz_1e21_V_per_m2": 1.78, "asymmetry": 0.53, "isotope": "55Mn", "quadrupole_coupling_size_MHz": 14.2, "highest_NQR_line_MHz": 4.06}, "Sc": {"Vzz_1e21_V_per_m2": 1.44, "asymmetry": 0.46, "isotope": "45Sc", "quadrupole_coupling_size_MHz": 7.64, "highest_NQR_line_MHz": 1.6}, "Al": {"Vzz_1e21_V_per_m2": -0.61, "asymmetry": 0.7, "Vzz_axis": "along b", "isotope": "27Al", "quadrupole_coupling_size_MHz": 2.17, "highest_NQR_line_MHz": 0.603}, "S1": {"Vzz_1e21_V_per_m2": 7.4, "asymmetry": 0.1, "isotope": "33S", "quadrupole_coupling_size_MHz": 12.4, "highest_NQR_line_MHz": 6.22}, "S2": {"Vzz_1e21_V_per_m2": 6.97, "asymmetry": 0.06, "isotope": "33S", "quadrupole_coupling_size_MHz": 11.7, "highest_NQR_line_MHz": 5.85}}}, "structure": {"cell": {"a": 7.296, "b": 7.363, "c": 10.388}, "sites": [["Mn", "4c", 0.25, 0.25, 0.25], ["Sc", "4a", 0, 0, 0], ["Al", "4e", 0, 0.25, 0.6325], ["S", "8h", 0, 0.0068, 0.2471], ["S", "8i", 0.2477, 0.25, 0.0001]], "relaxed_in": "r²SCAN", "starting_structure": "a calculated one from the Alexandria database"}, "ground_state": {"method": "r²SCAN", "program": "dft", "energy_above_hull_meV_per_atom": 42, "magnetic_order": "antiferromagnetic"}, "notes_on_the_results": {"notes": ["By Löwdin's projections, Al's p orbital along the axis of Vzz holds 0.53 electrons, and the two across it 0.52 each on average. These counts move charge from anions to cations, so they compare only between sites with like neighbours, and to about 0.03 electron. In our tests an imbalance of under 0.2 electron followed the gradient poorly.", "The remaining notes are on the crystal's structure and ground state.", "Without a U, the gap in r²SCAN of a compound with moments on an open d shell can be several times too narrow."]}, "run_times": {"this_property": ["r²SCAN single point with electric field gradients (28 atoms, 192 k-points, spin-polarised): 48 s on 16 vCPUs (AMD EPYC).", "r²SCAN single point (28 atoms, 192 k-points, spin-polarised): 62 s on 16 vCPUs (AMD EPYC).", "Together these used 29 vCPU-minutes."]}}